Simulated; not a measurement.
{"formula": "Cr3(P2O7)2", "space_group": "P-1", "property": "band gap", "method": {"name": "HSE06, without phonons or spin–orbit coupling", "program": "dft", "known_error": "In our tests on 44 magnetic insulators of 3d metals, HSE06 missed the measured gap, mostly an edge of absorption, by 0.7 eV on average, and was usually too wide."}, "notes": ["Whether the gap is direct is judged in the zone of the magnetic cell, which is twice as large as the crystal's primitive cell and folds its bands.", "Excitations within a partly filled d shell can absorb light far below this gap.", "The remaining notes are on the crystal's structure and ground state.", "A crystal with this formula and space group has been made, but this one began from another, predicted structure, and needn't have the same arrangement of atoms.", "r²SCAN+U can choose the wrong magnetic order, or give one to a crystal that really has none."], "caution": "The crystal's structure or ground state is in some doubt; see the notes after the results.", "values": {"band_gap_eV": 3.02, "gap_type": "indirect, but nearly direct", "least_direct_gap_eV": 3.04, "sizes_of_the_largest_moments_within_atomic_spheres_μB": {"Cr": 3.24}}, "structure": {"cell": {"a": 5.317, "b": 6.916, "c": 7.201, "alpha": 79.07, "beta": 79.9, "gamma": 71.39}, "sites": [["Cr", "1a", 0, 0, 0], ["Cr", "2i", 0.1901, 0.5138, 0.31], ["P", "2i", 0.2243, 0.7318, 0.6595], ["P", "2i", 0.3283, 0.3459, 0.9131], ["O", "2i", 0.0848, 0.9381, 0.7198], ["O", "2i", 0.0594, 0.6506, 0.5469], ["O", "2i", 0.2269, 0.5871, 0.8606], ["O", "2i", 0.1284, 0.2657, 0.8424], ["O", "2i", 0.3079, 0.3138, 0.1276], ["O", "2i", 0.3827, 0.7191, 0.1807], ["O", "2i", 0.5106, 0.681, 0.564]], "relaxed_in": "r²SCAN+U (U = 1 eV on Cr)", "starting_structure": "a calculated one from the Materials Project"}, "ground_state": {"method": "r²SCAN+U", "program": "dft", "energy_above_hull_meV_per_atom": 95, "band_gap_eV": 1.56, "magnetic_order": "antiferromagnetic"}, "notes_on_the_results": {"notes": ["The remaining notes are on the crystal's structure and ground state.", "The crystal's relaxation moved far from the starting structure.", "Another structure of this formula, one from the Materials Project in space group P-1 too but with its atoms arranged differently, lies 89 meV per atom below the crystal."]}, "run_times": {"this_property": ["HSE06 single point with band energies (42 atoms, 18 k-points, bands at 8 k-points, spin-polarised): 97 s on 16 vCPUs (Intel Xeon)."]}}